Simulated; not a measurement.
{"formula": "LaNiTeO6", "space_group": "C2", "property": "effective masses", "method": {"name": "r²SCAN+U without spin–orbit coupling or phonons, as the bare bands' conductivity masses, averaged over each edge's carriers at 300 K", "program": "The DFT code and BoltzTraP2 26.3.1"}, "notes": ["A carrier's mass is the harmonic mean over directions.", "The distance to the next band is the least at one k-point, among the states within 0.1 eV of the edge.", "A density-of-states mass is that of one band with both spins which would hold as many carriers.", "The moments are held in their order, which a real crystal may have lost at 300 K. Another order, even of nearly the same energy, can halve or double a heavy mass.", "These masses can depend strongly on the U, and with the same U two codes differed by a quarter in one of our tests. Real carriers in such a crystal may hop as small polarons, which are left out.", "Coordinates of k are in the reciprocal axes of the conventional cell.", "The remaining notes are on the crystal's structure and ground state.", "In our tests on oxides, the gap in r²SCAN with a U missed measured ones by 0.5 eV on average, and was about as often too wide as too narrow.", "r²SCAN+U can choose the wrong magnetic order, or give one to a crystal that really has none."], "caution": "Some of these results are doubtful; see the notes after them.", "values": {"electron_mass_mₑ": 3.5, "electron_masses_by_direction_mₑ": {"at 14° from [101]": 1.9, "along b": 5.2, "at 14° from [10−1]": 7.1}, "electron_density_of_states_mass_mₑ": 2.9, "effective_density_of_conduction_states_at_300_K_per_cm3": 1.2e+20, "conduction_bottom_at": "zone-boundary point k = (0, 1, 0.5)", "distance_to_the_next_conduction_band_of_its_spin_eV": 3.13, "distance_to_the_conduction_bottom_of_the_other_spin_eV": 1.62, "hole_mass_mₑ": 5.2, "hole_masses_by_direction_mₑ": {"at 14° from [10−1]": 4.0, "along b": 5.8, "at 14° from [101]": 6.3}, "hole_density_of_states_mass_mₑ": 4.1, "effective_density_of_valence_states_at_300_K_per_cm3": 2.1e+20, "valence_top_at": "near k = (0.16, 0, 0.02)", "distance_to_the_next_valence_band_of_its_spin_eV": 0.79, "distance_to_the_valence_top_of_the_other_spin_eV": 0.66}, "structure": {"cell": {"a": 5.211, "b": 8.67, "c": 5.25, "beta": 91.53}, "sites": [["La", "2a", 0, 0, 0], ["Ni", "2b", 0, 0.6725, 0.5], ["Te", "2b", 0, 0.336, 0.5], ["O", "4c", 0.1257, 0.509, 0.7034], ["O", "4c", 0.1738, 0.1968, 0.7231], ["O", "4c", 0.1887, 0.8226, 0.6947]], "relaxed_in": "r²SCAN+U (U = 2.4 eV on Ni)", "starting_structure": "a calculated one from the Alexandria database"}, "ground_state": {"method": "r²SCAN+U", "program": "dft", "energy_above_hull_meV_per_atom": 0, "magnetic_order": "ferromagnetic", "kind_of_order_is_decided_in_this_method": false}, "notes_on_the_results": {"notes": ["The gap of these bands, 0.88 eV, is well under HSE06's, 2.39, but HSE06 can overstate the gaps of such compounds, so either may be the nearer.", "The remaining notes are on the crystal's structure and ground state.", "The magnetic order is undecided, since the lowest states are too close to rank with confidence.", "The gap depends on the order: in r²SCAN+U and on the same k-points, another state, with opposed spins and no net moment, has a gap that is 0.11 eV wider."], "on_the_method": {"known_error": "We have no test on magnets or on bands as narrow as its electrons' and holes', whose masses depend strongly on the functional and the U, and whose real carriers often hop as small polarons."}}, "run_times": {"this_property": ["r²SCAN+U single point with band energies, 5 runs (9 atoms, 384 k-points, spin-polarised): from 13 s (bands at 1 k-point) to 44 s (bands at 280 k-points) on 16 vCPUs (AMD EPYC), summing to 2.4 min.", "BoltzTraP2, band interpolation and Boltzmann transport (9 atoms, 2 bands, 369 irreducible k-points): 4 s on 4 vCPUs (Intel Xeon).", "Together these used 38 vCPU-minutes."]}}